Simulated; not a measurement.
{"formula": "Rb2PdI2Br4", "space_group": "I4/mmm", "property": "band gap under pressure", "method": {"name": "r²SCAN+rVV10, from cells of slightly less and more volume with the shape and atoms relaxed, at 0 K", "program": "dft", "known_error": "In our tests of r²SCAN on nine mostly stiff crystals without moments, the gap's dE/d ln V was on average 1.0 eV from the measured one and its dE/dP 7 meV per GPa, though a soft crystal's error per GPa can be many times that."}, "notes": ["The slopes leave out spin–orbit coupling, which can change them.", "The remaining notes are on the crystal's structure and ground state.", "With spin–orbit coupling a gap in r²SCAN+rVV10 is usually too narrow, so it needn't be nearer the real one than the gap without."], "caution": "The crystal's structure or ground state is in some doubt; see the notes after the results.", "values": {"gap_slope_with_pressure_meV_per_GPa": -192, "gap_slope_with_log_volume_eV": 3.67, "least_direct_gap_slope_with_log_volume_eV": 2.5, "hydrostatic_bulk_modulus_GPa": 19.1}, "structure": {"cell": {"a": 8.266, "c": 8.796}, "sites": [["Rb", "4d", 0, 0.5, 0.25], ["Pd", "2a", 0, 0, 0], ["I", "4e", 0, 0, 0.3364], ["Br", "8h", 0.2101, 0.2101, 0]], "relaxed_in": "r²SCAN+rVV10", "starting_structure": "a measured one from the Crystallography Open Database"}, "ground_state": {"method": "r²SCAN+rVV10", "program": "dft", "energy_above_hull_meV_per_atom": 7, "band_gap_eV": 0.49, "band_gap_with_spin_orbit_eV": 0.28, "magnetic_order": "none"}, "notes_on_the_results": {"notes": ["With 2% less and more volume (steps of 0.02 in ln V), and the shape and atoms relaxed, the pressure changes by +0.41 and −0.36 GPa, which is a bulk modulus of 19.1 GPa. Each 1% of volume changes a by 0.36% and c by 0.28%.", "The r²SCAN+rVV10 gap changes by −75 meV when squeezed and by +72 meV when stretched, so dE/d ln V is 3.67 eV and dE/dP is −191.7 meV per GPa.", "The least direct gap changes by −50 meV when squeezed and by +50 meV when stretched, so its dE/d ln V is 2.50 eV and its dE/dP is −130.7 meV per GPa.", "The remaining notes are on the crystal's structure and ground state.", "Its volume ends 6% smaller than in the measured structure from which it began, which is beyond the usual error.", "In r²SCAN+rVV10, a gap as narrow as this crystal's is often half the real one, or less."]}, "run_times": {"this_property": ["r²SCAN+rVV10 relaxation in a fixed cell, 5 runs (9 atoms, 5×5×5 k-mesh): from 7 s (1 step) to 13 s (3 steps) on 16 vCPUs (AMD EPYC), summing to 52 s.", "r²SCAN+rVV10 single point with band energies, 3 runs (9 atoms, 72 k-points, bands at 14 k-points): 11 to 17 s each on 4 vCPUs (AMD EPYC), summing to 40 s.", "Together these used 17 vCPU-minutes."]}}